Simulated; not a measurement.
{"material": "ZrO2 with Y on 6.25% of the cation sites and compensating vacancies on 1.56% of the O sites, as a (001) film at -1% biaxial strain", "wanted": "its permittivity, stiffness and piezoelectric constants", "series": ["Fluorite oxides with 2 Y on cation sites and 1 anion vacancy, in a cell of 32 formula units, as a (001) film at -1% strain: the host changes", "ZrO2 with 2 X on cation sites and 1 anion vacancy, in a cell of 32 formula units, as a (001) film at -1% strain: the element X changes", "ZrO2 with 2 Y on cation sites and 1 anion vacancy, in a cell of 32 formula units, as a (001) film: the strain changes"], "method": "Plane-wave PAW DFT in our DFT code, at 0 K, in a neutral periodic cell of 32 formula units, Zr30Y2O63, with a smooth cutoff centred at 570 eV (510 in HSE06). Structures were searched with the learned potential PET-MAD, and relaxed on the forces of r²SCAN+rVV10. The cations are in one fixed quasi-random arrangement. Vacancies and guest anions are on the lowest sites that a search of each stress-free phase found. The search for the tetragonal phase leans against forms in which Hf and Zr lose their eighth bond, so such a form can lie lower. The film is a bulk cell with no surfaces, whose plane is held at this strain from the same composition's stress-free polar phase (positive is tensile). It can stretch and shear out of that plane. The other phases are clamped to that plane, each in the lowest of the orientations that fit it best. One that wasn't found may last in an orientation that fits less well. Values in r²SCAN, PBEsol and LDA are each relaxed again in that functional, on its own lattice. Gaps are between the last filled and the first empty level on four k-points that include Γ, after a search for lower electronic states, and HSE06's are on the r²SCAN+rVV10 structures. Optical permittivities and Born charges are by perturbation theory, on k-points that our DFT code refines. The ions' harmonic response, the stiffness and the Berry phases are by finite differences on the k-point (¼, ¼, ¼).", "definitions": "Permittivities are relative and at fixed strain, stiffnesses are at fixed field, and piezoelectric constants are the proper ones. All are those of one domain, with no part from moving walls, hopping defects or a change of phase. Axes 1, 2 and 3 are x, y and z, which lie along or near each cell's a, b and c. In the polar phase a is the long axis, and c points along the polarisation as counted from the fluorite structure. The tetragonal phase has a cell like the fluorite's, and its fourfold axis is that of its largest shift, which is usually a. d33f is along the normal of the film, with the plane across it clamped. A mean is a third of the trace. Stiffnesses are the slopes of the stress in the strained state, and C13 is that of σ3. The effective polar frequency is that at which one vibration with all the Born charges' strength would give the ions' part of the permittivity. The shifts are means along axis 3, for a field or a strain along it, and linearity is tested only there. Coordinations are Hoppe's effective ones.", "known_errors": ["Mean errors of r²SCAN+rVV10 against measurements at room temperature, with marks that were set beforehand: monoclinic and polar fluorites' static permittivity, 17% on 4 values (mark 25%); bulk yttria-stabilised zirconia's static permittivity, 21% on 4 values (mark 20%) and 44% on 1 change with doping, which misses; doped tetragonal and cubic films' static permittivity, 41% on 6 values (mark 25%), which misses; yttria-stabilised zirconia's optical permittivity, 9% on 1 value (mark 10%).", "For HfO2 and its alloys alone, the sizes were off by these amounts: static permittivity −31 to +145% (8 values).", "For ZrO2 and its alloys alone, the sizes were off by these amounts: static permittivity −11 to +27% (6 values); optical permittivity +9% (1 value).", "Laboratories differ by up to about half on these permittivities. Stiffnesses, piezoelectric constants, strained films and uncompensated vacancies weren't checked against measurements.", "Against denser k-meshes, in one or two doped cells, the semilocal permittivities, stiffnesses and e33 moved by 0.2% at most, and the shears' e by under 2%, but the one k-point splits tetragonal HfO2's two equal principal values by up to 6%.", "In 16 polar cells VASP, along our DFT code's patterns of shifts, differed on average by 2.9% in the ions' part of ε33, 3.7% in e33 and 0.6% in C33.", "In 3 doped hafnias, the standard deviation between two or three quasi-random arrangements was 0 to 2% in the monoclinic phase's mean static permittivity, 1 to 5% in the polar one's, 18 to 39% in the tetragonal one's and 7 to 43% in e33.", "In 5 doped zirconias, the standard deviation between two or three quasi-random arrangements was 0 to 1% in the monoclinic phase's mean static permittivity, 1 to 10% in the polar one's, 2 to 7% in the tetragonal one's and 3 to 32% in e33."], "phases": {"polar orthorhombic (Pca2₁)": {"mean_static_permittivity": {"r²SCAN+rVV10": 24.5, "r²SCAN": 25.1, "PBEsol": 25.7, "LDA": 24.5}, "static_permittivity_normal_to_the_film": {"r²SCAN+rVV10": 27.9, "r²SCAN": 28.5, "PBEsol": 28.7, "LDA": 28.0}, "static_permittivity_11_22_33": {"r²SCAN+rVV10": [20.5, 25.0, 27.9], "r²SCAN": [21.0, 25.8, 28.5], "PBEsol": [21.6, 26.8, 28.7], "LDA": [20.4, 25.2, 28.0]}, "mean_optical_permittivity": {"r²SCAN+rVV10": 4.97, "r²SCAN": 4.95, "PBEsol": 5.42, "LDA": 5.4}, "e33_C_per_m2": {"r²SCAN+rVV10": -1.23, "r²SCAN": -0.99, "PBEsol": -1.11, "LDA": -1.39}, "e31_C_per_m2": {"r²SCAN+rVV10": -0.79, "r²SCAN": -0.97, "PBEsol": -0.68, "LDA": -0.31}, "e32_C_per_m2": {"r²SCAN+rVV10": -1.82, "r²SCAN": -1.73, "PBEsol": -1.68, "LDA": -1.71}, "e15_C_per_m2": {"r²SCAN+rVV10": -0.07, "r²SCAN": -0.11, "PBEsol": -0.07, "LDA": 0.02}, "e24_C_per_m2": {"r²SCAN+rVV10": 0.77, "r²SCAN": 0.78, "PBEsol": 0.82, "LDA": 0.85}, "d33f_pm_per_V": {"r²SCAN+rVV10": -3.22, "r²SCAN": -2.57, "PBEsol": -2.98, "LDA": -3.56}, "C11_C22_C33_GPa": {"r²SCAN+rVV10": [392, 379, 385], "r²SCAN": [377, 381, 388], "PBEsol": [379, 369, 375], "LDA": [407, 387, 390]}, "C23_C13_C12_GPa": {"r²SCAN+rVV10": [134, 126, 171], "r²SCAN": [134, 119, 162], "PBEsol": [134, 126, 168], "LDA": [142, 143, 187]}, "C44_C55_C66_GPa": {"r²SCAN+rVV10": [83, 82, 120], "r²SCAN": [82, 78, 116], "PBEsol": [77, 77, 114], "LDA": [81, 83, 121]}, "gap_eV": {"r²SCAN+rVV10": 3.74, "r²SCAN": 3.81, "PBEsol": 3.35, "LDA": 3.32, "HSE06": 4.85}, "lattice_constants_A": {"r²SCAN+rVV10": [5.228, 5.026, 5.146], "r²SCAN": [5.243, 5.037, 5.159], "PBEsol": [5.213, 5.015, 5.134], "LDA": [5.168, 4.981, 5.097]}, "what_explains_them_in_r²SCAN+rVV10": {"angles_deg": [89.7, 89.9, 90.0], "volume_per_cation_site_A3": 33.8, "density_g_per_cm3": 6.022, "by_element": {"Y": {"coordination": 6.4, "bond_A": 2.252, "bader_charge_e": 2.24, "mean_born_charge_e": 4.0, "shift_against_O_pm_per_MV_per_cm": 1.26, "shift_against_O_pm_per_percent_of_strain": -1.6}, "Zr": {"coordination": 6.7, "bond_A": 2.137, "bader_charge_e": 2.68, "mean_born_charge_e": 5.34, "shift_against_O_pm_per_MV_per_cm": 0.95, "shift_against_O_pm_per_percent_of_strain": -0.97}, "O": {"coordination": 3.4, "bond_A": 2.14, "bader_charge_e": -1.35, "mean_born_charge_e": -2.67}}, "mean_stress_in_the_plane_GPa": -4.5, "anions'_mean_polar_shift_A": 0.276, "vacancies'_and_guest_anions'_sites": [{"what": "anion vacancy", "bonded_sites": ["Y", "Zr", "Zr"], "nearest_dopant_A": 2.0}], "effective_polar_frequency_per_cm": 306, "ions'_part_of_the_permittivity_33": {"linear": 23.0, "between fields of ±1 MV/cm": 23.0}, "with_the_ions_clamped": {"e33_C_per_m2": 0.63, "C33_GPa": 426}, "ions'_part_of_e33_C_per_m2": {"linear": -1.86, "between strains of ±0.5%": -1.86}}}, "tetragonal (P4₂/nmc)": {"orientation": "It has its fourfold axis in the film's plane.", "mean_static_permittivity": {"r²SCAN+rVV10": 39.1, "r²SCAN": 43.3, "PBEsol": 42.1, "LDA": 35.9}, "static_permittivity_normal_to_the_film": {"r²SCAN+rVV10": 50.4, "r²SCAN": 57.7, "PBEsol": 54.1, "LDA": 43.6}, "static_permittivity's_principal_values": {"r²SCAN+rVV10": [20.3, 44.9, 52.0], "r²SCAN": [20.2, 50.2, 59.5], "PBEsol": [21.8, 48.5, 55.8], "LDA": [22.2, 40.6, 45.0]}, "mean_optical_permittivity": {"r²SCAN+rVV10": 5.02, "r²SCAN": 4.99, "PBEsol": 5.48, "LDA": 5.49}, "gap_eV": {"r²SCAN+rVV10": 4.53, "r²SCAN": 4.56, "PBEsol": 3.99, "LDA": 3.96, "HSE06": 5.65}, "lattice_constants_A": {"r²SCAN+rVV10": [5.228, 5.026, 5.115], "r²SCAN": [5.243, 5.037, 5.129], "PBEsol": [5.213, 5.015, 5.101], "LDA": [5.168, 4.981, 5.057]}, "share_of_Hf_and_Zr_with_eight_bonds_of_those_that_vacancies_allow": {"r²SCAN+rVV10": 0.99, "r²SCAN": 0.99, "PBEsol": 0.99, "LDA": 0.99}, "what_explains_them_in_r²SCAN+rVV10": {"angles_deg": [90.3, 89.9, 90.0], "volume_per_cation_site_A3": 33.59, "density_g_per_cm3": 6.059, "by_element": {"Y": {"coordination": 7.6, "bond_A": 2.309, "bader_charge_e": 2.26, "mean_born_charge_e": 4.0, "shift_against_O_pm_per_MV_per_cm": 1.51}, "Zr": {"coordination": 6.7, "bond_A": 2.151, "bader_charge_e": 2.69, "mean_born_charge_e": 5.41, "shift_against_O_pm_per_MV_per_cm": 1.79}, "O": {"coordination": 3.4, "bond_A": 2.159, "bader_charge_e": -1.35, "mean_born_charge_e": -2.71}}, "mean_stress_in_the_plane_GPa": -1.9, "anions'_mean_tetragonal_shift_along_a_b_c_A": [0.23, 0.0, 0.04], "vacancies'_and_guest_anions'_sites": [{"what": "anion vacancy", "bonded_sites": ["Zr", "Zr", "Zr", "Zr"], "nearest_dopant_A": 4.1}], "effective_polar_frequency_per_cm": 233, "ions'_part_of_the_permittivity_33": {"linear": 45.2, "between fields of ±1 MV/cm": 45.3}}}, "monoclinic (P2₁/c)": {"orientation": "It has its long axis (when stress-free) along the film's normal and its twofold axis in the film's plane.", "mean_static_permittivity": {"r²SCAN+rVV10": 18.8, "r²SCAN": 19.1, "PBEsol": 19.6, "LDA": 18.5}, "static_permittivity_normal_to_the_film": {"r²SCAN+rVV10": 16.2, "r²SCAN": 16.5, "PBEsol": 16.8, "LDA": 15.9}, "static_permittivity's_principal_values": {"r²SCAN+rVV10": [15.9, 19.8, 20.6], "r²SCAN": [16.2, 20.2, 20.9], "PBEsol": [16.6, 20.6, 21.5], "LDA": [15.7, 19.3, 20.4]}, "mean_optical_permittivity": {"r²SCAN+rVV10": 4.81, "r²SCAN": 4.78, "PBEsol": 5.22, "LDA": 5.21}, "gap_eV": {"r²SCAN+rVV10": 4.08, "r²SCAN": 4.13, "PBEsol": 3.65, "LDA": 3.6, "HSE06": 5.19}, "lattice_constants_A": {"r²SCAN+rVV10": [5.228, 5.026, 5.352], "r²SCAN": [5.243, 5.037, 5.382], "PBEsol": [5.213, 5.015, 5.356], "LDA": [5.168, 4.981, 5.309]}, "what_explains_them_in_r²SCAN+rVV10": {"angles_deg": [98.1, 90.1, 90.0], "volume_per_cation_site_A3": 34.81, "density_g_per_cm3": 5.848, "by_element": {"Y": {"coordination": 6.8, "bond_A": 2.257, "bader_charge_e": 2.24, "mean_born_charge_e": 3.94, "shift_against_O_pm_per_MV_per_cm": 0.46}, "Zr": {"coordination": 6.6, "bond_A": 2.128, "bader_charge_e": 2.67, "mean_born_charge_e": 5.27, "shift_against_O_pm_per_MV_per_cm": 0.46}, "O": {"coordination": 3.4, "bond_A": 2.133, "bader_charge_e": -1.34, "mean_born_charge_e": -2.63}}, "mean_stress_in_the_plane_GPa": -5.3, "vacancies'_and_guest_anions'_sites": [{"what": "anion vacancy", "bonded_sites": ["Zr", "Zr", "Zr"], "nearest_dopant_A": 3.5}], "effective_polar_frequency_per_cm": 357, "ions'_part_of_the_permittivity_33": {"linear": 11.6, "between fields of ±1 MV/cm": 11.6}}}}, "changes": {"from": "ZrO2 with Y on 6.25% of the cation sites and compensating vacancies on 1.56% of the O sites, as a (001) film at 0% biaxial strain", "the polar phase's static permittivity normal to the film": {"r²SCAN+rVV10": -0.3, "r²SCAN": -0.4, "PBEsol": -0.2, "LDA": 0.4, "methods_agree_on_the_sign": "no"}, "the polar phase's e33, in C/m²": {"r²SCAN+rVV10": 0.28, "r²SCAN": 0.31, "PBEsol": 0.28, "LDA": 0.24, "methods_agree_on_the_sign": "yes"}, "the polar phase's d33 with its plane clamped, in pm/V": {"r²SCAN+rVV10": 0.88, "r²SCAN": 0.93, "PBEsol": 0.91, "LDA": 0.84, "methods_agree_on_the_sign": "yes"}, "the tetragonal phase's static permittivity normal to the film, with its fourfold axis in the film's plane": {"r²SCAN+rVV10": -9.0, "r²SCAN": -12.6, "PBEsol": -10.2, "LDA": -6.6, "methods_agree_on_the_sign": "yes"}, "the monoclinic phase's static permittivity normal to the film, with its long axis (when stress-free) along the film's normal and its twofold axis in the film's plane": {"r²SCAN+rVV10": -0.2, "r²SCAN": -0.4, "PBEsol": -0.3, "LDA": -0.2, "methods_agree_on_the_sign": "too close to tell"}}, "r²SCAN+rVV10_structure_of_the_polar_phase": {"cell_A": [[10.456, 0.0, 0.0], [0.0, 10.051, 0.0], [0.01, 0.055, 10.292]], "fractional_positions": {"Y": "0.9879 0.9953 0.9960; 0.7645 0.4871 0.7407", "Zr": "0.9847 0.9904 0.5020; 0.0171 0.7562 0.7505; 0.0181 0.7588 0.2499; 0.9839 0.4909 0.9996; 0.9861 0.4902 0.4969; 0.0150 0.2588 0.7505; 0.0170 0.2601 0.2503; 0.7640 0.9864 0.7471; 0.7679 0.9940 0.2538; 0.7408 0.7677 0.0173; 0.7357 0.7595 0.4976; 0.7663 0.4911 0.2508; 0.7350 0.2586 0.0021; 0.7351 0.2550 0.4977; 0.4849 0.9921 0.9966; 0.4838 0.9940 0.4965; 0.4978 0.7631 0.7408; 0.5138 0.7589 0.2485; 0.4865 0.4896 0.0040; 0.4875 0.4876 0.5037; 0.5160 0.2560 0.7520; 0.5157 0.2590 0.2504; 0.2596 0.9931 0.7500; 0.2653 0.9919 0.2479; 0.2349 0.7573 0.0001; 0.2327 0.7582 0.4982; 0.2677 0.4882 0.7512; 0.2675 0.4911 0.2526; 0.2330 0.2618 0.0045; 0.2342 0.2578 0.5003", "O": "0.8588 0.8482 0.8729; 0.8819 0.8495 0.6249; 0.8693 0.8548 0.3769; 0.8790 0.8522 0.1327; 0.9284 0.5954 0.8243; 0.8230 0.5905 0.5533; 0.9369 0.5872 0.3123; 0.8125 0.5882 0.0636; 0.8726 0.3451 0.8771; 0.8846 0.3513 0.6207; 0.8669 0.3548 0.3738; 0.8832 0.3588 0.1263; 0.9301 0.0855 0.7996; 0.8116 0.0821 0.5635; 0.9343 0.0912 0.3227; 0.8124 0.0949 0.0791; 0.6161 0.8606 0.8723; 0.6278 0.8903 0.6233; 0.6156 0.8924 0.3745; 0.6322 0.9009 0.1259; 0.5851 0.6439 0.5978; 0.6840 0.6618 0.3187; 0.5717 0.6588 0.0703; 0.6156 0.3917 0.8766; 0.6288 0.3810 0.6193; 0.6181 0.3957 0.3738; 0.6333 0.3937 0.1264; 0.6782 0.1477 0.8284; 0.5666 0.1537 0.5731; 0.6807 0.1596 0.3218; 0.5620 0.1612 0.0698; 0.3622 0.8566 0.8715; 0.3785 0.8581 0.6190; 0.3655 0.8548 0.3710; 0.3869 0.8559 0.1204; 0.4469 0.5908 0.8261; 0.3280 0.5969 0.5783; 0.4356 0.5923 0.3274; 0.3209 0.5919 0.0750; 0.3681 0.3549 0.8756; 0.3835 0.3542 0.6259; 0.3695 0.3560 0.3774; 0.3820 0.3550 0.1274; 0.4332 0.0846 0.8162; 0.3155 0.0906 0.5701; 0.4336 0.0902 0.3193; 0.3178 0.0884 0.0666; 0.1198 0.8865 0.8683; 0.1322 0.8939 0.6218; 0.1169 0.8950 0.3746; 0.1394 0.8886 0.1274; 0.1873 0.6544 0.8206; 0.0711 0.6563 0.5716; 0.1840 0.6579 0.3232; 0.0653 0.6615 0.0676; 0.1187 0.3954 0.8756; 0.1356 0.3947 0.6260; 0.1194 0.3941 0.3750; 0.1344 0.4028 0.1265; 0.1795 0.1570 0.8268; 0.0668 0.1602 0.5687; 0.1860 0.1603 0.3208; 0.0717 0.1706 0.0782"}}, "run_times": ["one phase's search with PET-MAD, and its r²SCAN+rVV10 relaxations in our DFT code, 3 runs (95 atoms): 616 to 722 s each on 4 vCPUs (AMD EPYC).", "one phase's search with PET-MAD, and its r²SCAN+rVV10 relaxations in our DFT code, 3 runs (95 atoms): 904 to 1,061 s each on 8 vCPUs (AMD EPYC).", "one phase's r²SCAN+rVV10 relaxations in our DFT code as a clamped film, with starts and steps from PET-MAD, 3 runs (95 atoms): 206 to 426 s each on 8 vCPUs (AMD EPYC).", "r²SCAN+rVV10 relaxations and responses to fields and strains, for 3 phases, in our DFT code (95 atoms): 3,174 s on 16 vCPUs (AMD EPYC).", "the phases relaxed again in r²SCAN, in our DFT code, with steps from PET-MAD (95 atoms): 223 s on 8 vCPUs (AMD EPYC).", "r²SCAN relaxations and responses to fields and strains, for 3 phases, in our DFT code (95 atoms): 1,521 s on 16 vCPUs (AMD EPYC).", "the phases relaxed again in PBEsol, in our DFT code, with steps from PET-MAD (95 atoms): 168 s on 8 vCPUs (AMD EPYC).", "PBEsol relaxations and responses to fields and strains, for 3 phases, in our DFT code (95 atoms): 1,322 s on 16 vCPUs (AMD EPYC).", "the phases relaxed again in LDA, in our DFT code, with steps from PET-MAD (95 atoms): 155 s on 8 vCPUs (AMD EPYC).", "LDA relaxations and responses to fields and strains, for 3 phases, in our DFT code (95 atoms): 958 s on 16 vCPUs (AMD EPYC).", "HSE06 single points in our DFT code, with a search for lower electronic states (95 atoms): 21 s on one H200."]}